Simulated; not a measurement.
{"material": "amorphous Ta₃₂Zr₃₁Hf₂₅Si₁₂ oxide", "family": "amorphous high-κ oxides", "design": {"base": "Ta", "second": "Hf", "second_percent": 25, "third": "Zr", "third_percent": 31, "fourth": "Si", "fourth_percent": 12, "nitrogen": 0}, "nominal_atomic_percent": {"Hf": 7.91, "O": 68.35, "Si": 3.8, "Ta": 10.13, "Zr": 9.81}, "method": "The learned potential PET-MAD-S 1.6 cooled 6 melts of about 100 atoms (starting temperature 4200 to 4400 K) at 93 to 98 K/ps, with its pressure corrected to DFT's, to 45% of their starting temperature, and then to 300 K in a few ps. r²SCAN+rVV10 then relaxed each glass's atoms and volume at 0 K. Springs kept the hot anions from pairing. So fast a quench leaves more disorder than a real glass has, and the composition may really crystallise or unmix. VASP then calculated the cells in r²SCAN+rVV10 at one k-point, without spin. A learned potential proposes how the ions follow a strain or a field, and directions in which it slides are pinned. That can leave one cell's modulus a fifth too high. The moduli are Voigt's averages, an upper bound. Neighbours are counted within 1.32 times the cation's usual distance to its three nearest anions, and their means are over the cations. The mean bond length averages each kind of bond's median. The formation energy is from the elements' crystals and molecules, with no correction. The electrons' responses are plain r²SCAN's. The spectrum is of independent electrons on a finer mesh, with the empty bands raised by HSE06's shift. Tauc's line is fitted where α is 30,000 to 200,000 per cm, and no gap is given where it ends well below the cells' lowest transitions. The index is at 633 nm, from ε∞ in a finite field, with that spectrum's dispersion.", "check_against_measurements": {"summary": "Against measurements on dense films and bulk glasses of oxides and oxynitrides, this method's mean error, and its root-mean-square error in a change, were: density 1% low and 5% (45 cases); Young's modulus 18% low and 21% (29 cases); index 1% high and 3% (34 cases); dielectric constant κ 3% low and 37% (76 cases); Tauc gap 13% low and 23% (31 cases, and 1 with no value). Over amorphous materials of all sorts, they were 1% high and 2% for 50 bond lengths, and 1% high and 13% for 53 coordination numbers. No formation energy or thermal conductivity was compared.", "properties": {"density": {"bar": "met", "least_change_taken_as_resolved": "12%"}, "Young's modulus": {"bar": "missed, with an error in a change of 21% (23% among films), against a bar of 11% and 64% for predicting no change", "least_change_taken_as_resolved": "26%"}, "refractive index": {"bar": "missed, with an error in a change of 4.1% among films, against a bar of 3.5% and 19% for predicting no change", "least_change_taken_as_resolved": "7%"}, "dielectric constant κ": {"bar": "missed, with an error in a change of 37% (45% among films), against a bar of 15% and 90% for predicting no change", "least_change_taken_as_resolved": "57%"}, "Tauc gap": {"bar": "missed, with an error in a change of 23%, against a bar of 9% and 39% for predicting no change", "least_change_taken_as_resolved": "26%"}, "mean bond length": {"bar": "missed, with an error in a change of 2.7% among films, against a bar of 2% and 22% for predicting no change", "least_change_taken_as_resolved": "4%"}, "mean coordination number": {"bar": "missed, with an error in a change of 13% (15% among films), against a bar of 10% and 69% for predicting no change", "least_change_taken_as_resolved": "17%"}}}, "known_limit": "In the comparison with measurements, five of nine films with much La or Zr had a calculated κ of 1.6 to 1.8 times the measured one, though two of LaLuO₃ had a third too little. So a rise in κ that comes from adding either may not be real.", "density_g_per_cm3": {"mean": 6.644, "standard_error": 0.093, "cells": 6}, "youngs_modulus_gpa": {"mean": 99.065, "standard_error": 5.609, "cells": 6}, "refractive_index": {"mean": 2.034, "standard_error": 0.019, "cells": 4}, "static_dielectric_constant": {"mean": 16.169, "standard_error": 0.705, "cells": 4}, "tauc_gap_ev": {"mean": 4.951, "standard_error": 0.083, "cells": 4}, "mean_coordination": {"mean": 5.8, "standard_error": 0.08, "cells": 6}, "mean_bond_length_angstrom": {"mean": 2.023, "standard_error": 0.008, "cells": 6}, "formation_energy_ev_per_atom": {"mean": -3.356, "standard_error": 0.005, "cells": 6}, "neighbours": {"Hf": {"O": {"number": 6.125, "median_distance_angstrom": 2.085}}, "O": {"Hf": {"number": 0.717, "median_distance_angstrom": 2.085}, "Si": {"number": 0.224, "median_distance_angstrom": 1.628}, "Ta": {"number": 0.841, "median_distance_angstrom": 1.972}, "Zr": {"number": 0.905, "median_distance_angstrom": 2.119}}, "Si": {"O": {"number": 4.0, "median_distance_angstrom": 1.628}}, "Ta": {"O": {"number": 5.75, "median_distance_angstrom": 1.972}}, "Zr": {"O": {"number": 6.288, "median_distance_angstrom": 2.119}}}, "spectrum": {"note": "Near and below the gap it includes the defect states that so fast a quench leaves.", "photon_energy_ev": [4.0, 4.5, 5.0, 5.5, 6.0, 6.5, 7.0, 7.5, 8.0], "epsilon_2": [0.0, 0.003, 0.059, 0.475, 1.566, 3.012, 4.29, 4.683, 4.758]}, "notes_on_the_results": {"remarks": ["HSE06's highest filled and lowest empty levels at Γ, which may be a defect's, lie 4.93, 5.06, 4.80, 4.32 eV apart in the cells. It puts the six levels on each side of the gap 1.09 eV further apart, on average, than r²SCAN does.", "Tauc's line is fitted to the cells' mean r²SCAN spectrum of independent electrons, raised by that much, where α is 30,000 to 200,000 cm⁻¹. α first reaches 10,000 cm⁻¹ at 5.10 eV and 100,000 cm⁻¹ at 5.75 eV.", "The cells' own indices are 2.030, 1.981, 2.060, 2.063, and those cells' mean density is 6.716 g/cm³."]}, "run_times": ["melt and quench on the learned potential PET-MAD-S 1.6 (with VASP's single points, to correct its pressure), 6 runs (98 to 101 atoms): 6,723 to 8,337 s each on 4 vCPUs (AMD EPYC).", "r²SCAN+rVV10 relaxation in VASP, 6 runs (98 to 101 atoms): 375 to 1,309 s each on 16 vCPUs (AMD EPYC, Intel Xeon).", "r²SCAN response to a field in VASP, 4 runs (98 to 101 atoms): 1,952 to 2,870 s each on 16 vCPUs (AMD EPYC).", "r²SCAN+rVV10 force constants in VASP, 4 runs (98 to 101 atoms): 676 to 858 s each on 16 vCPUs (AMD EPYC, Intel Xeon).", "r²SCAN+rVV10 elastic constants in VASP, 6 runs (98 to 101 atoms): 1,033 to 1,793 s each on 16 vCPUs (AMD EPYC, Intel Xeon).", "HSE06 levels in VASP, 4 runs (98 to 101 atoms): 238 to 367 s each on 16 vCPUs (AMD EPYC, Intel Xeon).", "r²SCAN optical spectrum in VASP, 4 runs (98 to 101 atoms): 762 to 871 s each on 16 vCPUs (AMD EPYC)."]}